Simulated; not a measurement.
{"material": "amorphous La₀.₇Al₀.₃O₀.₉₁N₀.₃₉ on Ge", "family": "amorphous insulators on silicon, germanium and other cubic channels", "design": {"channel": "Ge", "host": "La", "guest": "Al", "share": 0.3, "nitrogen": 0.3}, "what": "one cell of amorphous La₀.₇Al₀.₃O₀.₉₁N₀.₃₉", "formula": "Al13La30N17O39", "method": "Quenched from the melt with the learned potential PET-MAD, which also gave the vibrations, and relaxed with its cell in r²SCAN (our DFT code). The gap with vibrations is from one snapshot, so its difference from the gap at rest is noisy. A gap is at Γ. It passes over one filled level for every 20 anions, and up to as many empty ones that are spread over fewer than ten atoms. The optical permittivity is from r²SCAN in VASP.", "check_against_measurements": {"summary": "This method failed its check, against internal photoemission from one group on 12 channels and photoemission from seven groups on silicon. Between channels, a change in the insulator's conduction edge over the channel's valence edge was 0.68 eV off (root mean square), where 0.5 was allowed and predicting no change gives 0.70. A change of insulator was 0.69 eV off for electrons, against 0.64, and 0.87 for holes, against 0.92. Without silica, both were about twice as far off as predicting no change. Against internal photoemission, the conduction edges of insulators other than silica lay 0.5 eV too low on silicon, on average, and 0.5 eV too high on germanium. Barriers for holes were 0.7 eV too high on average, and Al₂O₃'s and HfO₂'s on silicon 0.9 to 2.3 eV too high. Nine of the alloy channels weren't compared, SiGe among them. The channel's gap, which the barrier for electrons subtracts, is unchecked, as are the density, the permittivity and the bonds.", "properties": {}}, "caveats": ["By our own rule, a cell is partly crystallised if its cations' strongest Bragg peak is over half a perfect crystal's. Glassy ones have 0.15 to 0.4 of it, and some lie between.", "The hybrid's gaps of these glasses can miss those of real films by about 2 eV either way. Silica's is 9.9 eV against a measured 8.9 (Afanas'ev and Stesmans, 2000)."], "quench_ps": 13.8, "partly_crystallised": false, "density_g_cm3": 5.369, "optical_permittivity_zz": 4.4, "gap_ev": {"r2scan": 2.66, "hse06": 3.434, "dielectric_dependent_pbe0": 3.989, "dielectric_dependent_pbe0_with_vibrations": 3.76}, "cations": {"Al": {"anions_around": 4.077, "median_bond_angstrom": 1.844}, "La": {"anions_around": 5.833, "median_bond_angstrom": 2.473}}, "largest_force_left_ev_angstrom": 0.031, "structure_from_learned_potential": {"lattice_angstrom": [[11.805, 0.0, 0.0], [0.0, 11.805, 0.0], [0.0, 0.0, 11.805]], "sites_fractional": [["O", 0.871, 0.8642, 0.2076], ["Al", 0.1968, 0.0296, 0.6792], ["La", 0.8619, 0.381, 0.7772], ["O", 0.1823, 0.8969, 0.7542], ["N", 0.9692, 0.2995, 0.1979], ["La", 0.6721, 0.3661, 0.2825], ["O", 0.8153, 0.1981, 0.7587], ["Al", 0.8777, 0.3628, 0.0825], ["La", 0.3174, 0.5283, 0.0283], ["N", 0.3354, 0.0584, 0.6154], ["La", 0.4161, 0.4687, 0.7458], ["O", 0.4493, 0.3979, 0.939], ["O", 0.5762, 0.3891, 0.6429], ["O", 0.6506, 0.6984, 0.105], ["N", 0.7238, 0.3214, 0.0918], ["La", 0.3935, 0.361, 0.4563], ["O", 0.9521, 0.299, 0.5916], ["O", 0.0347, 0.6275, 0.2392], ["La", 0.1422, 0.3525, 0.627], ["O", 0.3855, 0.7773, 0.5172], ["O", 0.0566, 0.4149, 0.7935], ["La", 0.7097, 0.9029, 0.0735], ["O", 0.347, 0.9876, 0.2621], ["O", 0.5583, 0.9509, 0.3904], ["La", 0.5105, 0.1155, 0.2884], ["O", 0.187, 0.8077, 0.3669], ["O", 0.5401, 0.4687, 0.1773], ["N", 0.5577, 0.2609, 0.4096], ["La", 0.811, 0.658, 0.2223], ["La", 0.3322, 0.037, 0.0757], ["Al", 0.6405, 0.6181, 0.4275], ["La", 0.1765, 0.3239, 0.225], ["N", 0.3949, 0.6786, 0.1596], ["O", 0.0404, 0.7124, 0.02], ["O", 0.3403, 0.5434, 0.5636], ["O", 0.923, 0.8669, 0.4996], ["O", 0.5884, 0.0811, 0.6818], ["La", 0.6421, 0.4892, 0.0086], ["O", 0.2087, 0.8989, 0.0157], ["O", 0.302, 0.2162, 0.3474], ["N", 0.0307, 0.6146, 0.5229], ["La", 0.4143, 0.81, 0.3194], ["Al", 0.0176, 0.5772, 0.0959], ["O", 0.1034, 0.0098, 0.5609], ["La", 0.4893, 0.9385, 0.5887], ["La", 0.8388, 0.6988, 0.5633], ["Al", 0.6684, 0.1767, 0.0775], ["O", 0.4879, 0.6519, 0.9361], ["La", 0.7674, 0.9397, 0.3844], ["La", 0.0809, 0.8326, 0.2006], ["O", 0.7706, 0.8266, 0.9012], ["La", 0.2161, 0.0516, 0.3974], ["O", 0.7388, 0.837, 0.6723], ["N", 0.2602, 0.6142, 0.851], ["La", 0.098, 0.807, 0.5692], ["La", 0.0724, 0.6034, 0.8472], ["O", 0.9091, 0.2823, 0.9493], ["N", 0.4928, 0.606, 0.3817], ["N", 0.7394, 0.0809, 0.9751], ["N", 0.5119, 0.1628, 0.0641], ["La", 0.1132, 0.2561, 0.9253], ["Al", 0.4127, 0.2578, 0.9842], ["O", 0.0819, 0.0312, 0.2503], ["La", 0.9225, 0.1153, 0.1672], ["N", 0.5017, 0.8886, 0.0254], ["Al", 0.5064, 0.7351, 0.0644], ["O", 0.7051, 0.0913, 0.2105], ["La", 0.6581, 0.2201, 0.5818], ["Al", 0.8402, 0.8647, 0.775], ["La", 0.9314, 0.4396, 0.4496], ["Al", 0.6639, 0.5063, 0.6542], ["Al", 0.4413, 0.5553, 0.2472], ["Al", 0.8604, 0.1269, 0.8914], ["N", 0.1639, 0.166, 0.7501], ["O", 0.1227, 0.4872, 0.0377], ["N", 0.8714, 0.5213, 0.0717], ["La", 0.9315, 0.0998, 0.6147], ["Al", 0.3305, 0.1827, 0.7172], ["O", 0.6791, 0.5235, 0.8059], ["N", 0.7561, 0.5242, 0.3725], ["La", 0.1841, 0.5941, 0.3926], ["N", 0.2702, 0.2463, 0.0543], ["N", 0.337, 0.3217, 0.652], ["O", 0.7938, 0.1059, 0.4826], ["O", 0.9608, 0.7737, 0.7493], ["Al", 0.447, 0.6413, 0.5277], ["La", 0.3331, 0.7991, 0.8731], ["O", 0.901, 0.9995, 0.7932], ["O", 0.9938, 0.083, 0.978], ["O", 0.4866, 0.8634, 0.7729], ["La", 0.6246, 0.727, 0.8014], ["O", 0.4017, 0.1725, 0.8523], ["O", 0.3123, 0.4746, 0.2662], ["La", 0.5602, 0.0462, 0.8695], ["La", 0.0499, 0.9057, 0.9065], ["O", 0.8082, 0.493, 0.6165], ["N", 0.5965, 0.6311, 0.5908], ["O", 0.1335, 0.4024, 0.4241], ["O", 0.7166, 0.7476, 0.3977]]}, "structure_after_r2scan": {"lattice_angstrom": [[11.873, 0.382, -0.086], [0.382, 11.763, -0.025], [-0.086, -0.025, 11.927]], "sites_fractional": [["O", 0.8721, 0.8586, 0.211], ["Al", 0.1984, 0.028, 0.679], ["La", 0.8604, 0.3797, 0.7706], ["O", 0.1731, 0.8946, 0.7477], ["N", 0.9974, 0.2898, 0.1641], ["La", 0.6589, 0.3743, 0.2923], ["O", 0.8072, 0.1998, 0.7585], ["Al", 0.8806, 0.363, 0.0791], ["La", 0.319, 0.5309, 0.0268], ["N", 0.3392, 0.0444, 0.6242], ["La", 0.4171, 0.4654, 0.7437], ["O", 0.4427, 0.3908, 0.9368], ["O", 0.5944, 0.3958, 0.6487], ["O", 0.6506, 0.6954, 0.1064], ["N", 0.7349, 0.3177, 0.1123], ["La", 0.3734, 0.3669, 0.4551], ["O", 0.9501, 0.2985, 0.5971], ["O", 0.038, 0.6216, 0.2294], ["La", 0.143, 0.3254, 0.6347], ["O", 0.4016, 0.7843, 0.4886], ["O", 0.0565, 0.4098, 0.7912], ["La", 0.7163, 0.9072, 0.0801], ["O", 0.3591, 0.971, 0.2613], ["O", 0.5662, 0.9798, 0.4014], ["La", 0.4917, 0.1297, 0.2816], ["O", 0.1524, 0.8102, 0.3801], ["O", 0.5267, 0.4666, 0.1658], ["N", 0.5393, 0.2713, 0.4038], ["La", 0.8161, 0.653, 0.2245], ["La", 0.3384, 0.0181, 0.0729], ["Al", 0.6438, 0.6155, 0.4252], ["La", 0.1825, 0.3244, 0.2226], ["N", 0.3981, 0.6874, 0.1629], ["O", 0.0386, 0.7095, 0.0136], ["O", 0.3468, 0.5543, 0.5624], ["O", 0.8978, 0.8955, 0.5206], ["O", 0.5839, 0.0757, 0.6905], ["La", 0.6395, 0.4809, 0.0116], ["O", 0.2165, 0.8933, 0.0017], ["O", 0.2974, 0.2029, 0.3491], ["N", 0.0114, 0.6309, 0.5121], ["La", 0.4755, 0.8096, 0.3128], ["Al", 0.0177, 0.5746, 0.0862], ["O", 0.1037, 0.0226, 0.5593], ["La", 0.502, 0.9257, 0.5959], ["La", 0.8193, 0.7146, 0.5636], ["Al", 0.6749, 0.1774, 0.0871], ["O", 0.4877, 0.6455, 0.9424], ["La", 0.7615, 0.9616, 0.3778], ["La", 0.0792, 0.8254, 0.2009], ["O", 0.7769, 0.837, 0.9092], ["La", 0.2212, 0.028, 0.394], ["O", 0.7238, 0.8399, 0.6893], ["N", 0.2615, 0.6066, 0.8434], ["La", 0.0747, 0.8174, 0.5709], ["La", 0.0731, 0.5993, 0.839], ["O", 0.8995, 0.2847, 0.9431], ["N", 0.5016, 0.5871, 0.3783], ["N", 0.7514, 0.084, 0.9844], ["N", 0.5225, 0.1647, 0.0658], ["La", 0.1116, 0.2578, 0.9362], ["Al", 0.4129, 0.251, 0.9867], ["O", 0.0881, 0.0213, 0.2441], ["La", 0.9306, 0.118, 0.1588], ["N", 0.5068, 0.886, 0.0215], ["Al", 0.5052, 0.7339, 0.0649], ["O", 0.708, 0.0861, 0.2151], ["La", 0.6297, 0.216, 0.5794], ["Al", 0.835, 0.869, 0.7786], ["La", 0.934, 0.4513, 0.465], ["Al", 0.6667, 0.5183, 0.6574], ["Al", 0.434, 0.5577, 0.2461], ["Al", 0.8596, 0.1304, 0.8901], ["N", 0.1739, 0.1649, 0.7565], ["O", 0.1272, 0.4837, 0.0286], ["N", 0.8731, 0.5209, 0.0708], ["La", 0.9183, 0.0999, 0.6124], ["Al", 0.3391, 0.171, 0.7227], ["O", 0.6794, 0.5272, 0.8097], ["N", 0.763, 0.5242, 0.3711], ["La", 0.1743, 0.6008, 0.3954], ["N", 0.2751, 0.2378, 0.0581], ["N", 0.3483, 0.312, 0.6542], ["O", 0.7832, 0.1276, 0.4786], ["O", 0.9531, 0.7719, 0.7479], ["Al", 0.4515, 0.6416, 0.5175], ["La", 0.3307, 0.7924, 0.8587], ["O", 0.8965, 0.9997, 0.7922], ["O", 0.9977, 0.083, 0.9704], ["O", 0.4869, 0.8462, 0.7728], ["La", 0.6335, 0.7282, 0.8303], ["O", 0.4066, 0.1617, 0.859], ["O", 0.3076, 0.4837, 0.2656], ["La", 0.5727, 0.0439, 0.8761], ["La", 0.0491, 0.901, 0.9045], ["O", 0.8122, 0.5142, 0.6238], ["N", 0.5998, 0.6389, 0.5822], ["O", 0.1383, 0.4068, 0.431], ["O", 0.6911, 0.7549, 0.3845]]}, "run_times": ["r²SCAN and HSE06 on the channel's crystal in our DFT code (8 atoms): 44 s on 16 vCPUs (Intel Xeon).", "melt, quench and vibrations of the glass with PET-MAD, 6 runs (99 atoms): 1,739 to 2,345 s each on 4 vCPUs (AMD EPYC).", "r²SCAN relaxation of the glass in our DFT code, 6 runs (99 atoms): 188 to 431 s each on 16 vCPUs (AMD EPYC).", "levels of the glass in our DFT code, once with HSE06 and twice with dielectric-dependent PBE0, 6 runs (99 atoms): 230 to 363 s each on 16 vCPUs (AMD EPYC).", "melt and quench of the insulator on the channel with PET-MAD, 10 runs (224 atoms): 849 to 2,322 s each on 16 vCPUs (AMD EPYC).", "r²SCAN relaxation of the stack in our DFT code, 10 runs (224 atoms): 417 to 1,387 s each on 16 vCPUs (Intel Xeon)."]}